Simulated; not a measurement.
{"formula": "SmTe", "space_group": "Fm-3m", "property": "magnetic order and moments", "units": {"net spin moment": "μB per formula unit", "spin moment of Sm": "μB"}, "notes": ["An atom's calculated moment is the spin within a sphere whose radius is about 0.4 of its shortest bond. That isn't what is measured: in an ionic crystal it leaves out part of the ion's spin, a tenth in one test. So no difference from a measured moment is worked out.", "The measured volume is a single paper's, mostly at room temperature, and other papers' can differ from it by 1 or 2%.", "A ground state's magnetic order is among collinear orders.", "A ground state's net spin moment is of the spins alone.", "A ground state's spin moment of Sm is of the spin within an atomic sphere.", "A hybrid's magnetic order is among a few collinear orders from r²SCAN's search.", "The starting structure is a measured one from the Crystallography Open Database, with 2 atoms in the primitive cell.", "Its ground states have the 4f electrons of Sm in the valence, without multiplets, so a moment is a spin moment alone. The real Sm²⁺ ion has no moment in its ground state, since its orbital moment cancels its spin. So the magnetic order here isn't real, though in our tests with r²SCAN+U it moved the gap by 0.5 eV.", "The ground states with a U are in r²SCAN+U (U = 5 eV on Sm), LDA+U (U = 5 eV on Sm), PBE+U (U = 5 eV on Sm) and PBEsol+U (U = 5 eV on Sm).", "Each ground state has the lowest of a few collinear magnetic orders, which needn't be the real crystal's.", "A method without structure_from relaxed the crystal itself. Its time sums all of its runs on this crystal, with any search of magnetic orders. A method with structure_from starts from that ground state, whose runs its time leaves out, and so does one with relaxed_again_from, which then relaxes the crystal by its own method. Runs on elements and free atoms, which many crystals share, are mostly left out too. Machines differ, so like runs' times can differ severalfold. K-points are counted before symmetry."], "notes_on_several_methods": [{"methods": ["LDA", "BLYP", "PBE", "PBEsol", "revPBE", "RPBE", "r²SCAN", "r²SCAN+rVV10"], "note": "The ground state's runs didn't search the filling of the open d or f shell, so a state of lower energy, perhaps with a gap, may have been missed."}], "calculated": {"the local density approximation": [{"method": "LDA", "program": "dft", "values": {"magnetic order": "ferromagnetic", "net spin moment": 5.91, "spin moment of Sm": 5.71}, "volume_above_measured_percent": -13.5, "vCPU_hours": 1.2, "longest_run": "LDA single point (8 atoms, 256 k-points, spin-polarised, light settings): 2.6 min on 4 vCPUs (AMD EPYC)"}], "GGAs": [{"method": "BLYP", "program": "dft", "values": {"magnetic order": "ferromagnetic", "net spin moment": 5.98, "spin moment of Sm": 5.83}, "volume_above_measured_percent": 4.6, "vCPU_hours": 1.4, "longest_run": "BLYP relaxation (8 atoms, 1,024 k-points, spin-polarised, 4 steps): 96 s on 16 vCPUs (Intel Xeon)"}, {"method": "PBE", "program": "dft", "values": {"magnetic order": "ferromagnetic", "net spin moment": 5.96, "spin moment of Sm": 5.77}, "volume_above_measured_percent": -3.7, "vCPU_hours": 0.48, "longest_run": "PBE relaxation (4 atoms, 1,536 k-points, spin-polarised, 4 steps): 45 s on 16 vCPUs (Intel Xeon)"}, {"method": "PBEsol", "program": "dft", "values": {"magnetic order": "ferromagnetic", "net spin moment": 5.94, "spin moment of Sm": 5.73}, "volume_above_measured_percent": -10.0, "vCPU_hours": 0.6, "longest_run": "PBEsol single point (8 atoms, 256 k-points, spin-polarised, light settings): 44 s on 4 vCPUs (AMD EPYC)"}, {"method": "revPBE", "program": "dft", "values": {"magnetic order": "ferromagnetic", "net spin moment": 5.99, "spin moment of Sm": 5.81}, "volume_above_measured_percent": 0.1, "vCPU_hours": 0.58, "longest_run": "revPBE relaxation (8 atoms, 1,024 k-points, spin-polarised, 5 steps): 63 s on 16 vCPUs (AMD EPYC)"}, {"method": "RPBE", "program": "dft", "values": {"magnetic order": "ferromagnetic", "net spin moment": 5.99, "spin moment of Sm": 5.82}, "volume_above_measured_percent": 1.6, "vCPU_hours": 0.67, "longest_run": "RPBE relaxation (8 atoms, 1,024 k-points, spin-polarised, 4 steps): 61 s on 16 vCPUs (Intel Xeon)"}], "meta-GGAs": [{"method": "r²SCAN", "program": "dft", "qualified_as": {"magnetic order": "undecided"}, "caution": "Some of these results are doubtful; see the notes after them.", "values": {"magnetic order": "ferromagnetic", "net spin moment": 5.97, "spin moment of Sm": 5.83}, "volume_above_measured_percent": -2.2, "vCPU_hours": 1.3, "longest_run": "r²SCAN single point (8 atoms, 256 k-points, spin-polarised, light settings): 86 s on 4 vCPUs (AMD EPYC)", "notes_on_the_results": {"notes": ["In our runs on such 4f spins, the parallel order and the best opposed one mostly lie within a few meV, so a difference this large probably comes from another filling of the 4f orbitals. It isn't counted as a coupling of the spins, and the order is in doubt."]}}], "functionals with a Hubbard U": [{"method": "LDA+U", "program": "dft", "values": {"magnetic order": "ferromagnetic", "net spin moment": 6.0, "spin moment of Sm": 5.87}, "volume_above_measured_percent": -7.1, "vCPU_hours": 0.26, "longest_run": "LDA+U relaxation (4 atoms, 1,728 k-points, spin-polarised, 4 steps): 21 s on 16 vCPUs (AMD EPYC)"}, {"method": "PBE+U", "program": "dft", "qualified_as": {"magnetic order": "undecided"}, "values": {"magnetic order": "ferromagnetic", "net spin moment": 6.0, "spin moment of Sm": 5.92}, "volume_above_measured_percent": 3.2, "vCPU_hours": 0.13, "longest_run": "PBE+U relaxation (2 atoms, 12×12×12 k-mesh, spin-polarised, 8 steps): 27 s on 4 vCPUs (AMD EPYC)"}, {"method": "PBEsol+U", "program": "dft", "qualified_as": {"magnetic order": "undecided"}, "values": {"magnetic order": "ferromagnetic", "net spin moment": 6.0, "spin moment of Sm": 5.89}, "volume_above_measured_percent": -3.3, "vCPU_hours": 0.34, "longest_run": "PBEsol+U relaxation (2 atoms, 15×15×15 k-mesh, spin-polarised, 4 steps): 33 s on 4 vCPUs (AMD EPYC)"}, {"method": "r²SCAN+U", "program": "dft", "qualified_as": {"net spin moment": "in its own antiferromagnetic order"}, "values": {"magnetic order": "antiferromagnetic", "net spin moment": 0.0, "spin moment of Sm": 5.95}, "volume_above_measured_percent": 3.2, "vCPU_hours": 0.2, "longest_run": "r²SCAN+U relaxation (2 atoms, 12×12×12 k-mesh, spin-polarised, 8 steps): 37 s on 4 vCPUs (AMD EPYC)"}], "hybrid functionals": [{"method": "B3LYP", "program": "dft", "qualified_as": {"magnetic order": "undecided"}, "values": {"magnetic order": "ferromagnetic", "net spin moment": 6.0, "spin moment of Sm": 5.94}, "volume_above_measured_percent": 8.3, "vCPU_hours": 18, "longest_run": "B3LYP single point (4 atoms, 432 k-points, spin-polarised): 36 min on 16 vCPUs (Intel Xeon)"}, {"method": "HSE06", "program": "dft", "qualified_as": {"magnetic order": "undecided"}, "values": {"magnetic order": "ferromagnetic", "net spin moment": 6.0, "spin moment of Sm": 5.93}, "volume_above_measured_percent": 2.9, "vCPU_hours": 26, "longest_run": "HSE06 single point (4 atoms, 432 k-points, spin-polarised): 54 min on 16 vCPUs (AMD EPYC)"}, {"method": "HSEsol", "program": "dft", "qualified_as": {"magnetic order": "undecided"}, "values": {"magnetic order": "ferromagnetic", "net spin moment": 6.0, "spin moment of Sm": 5.92}, "volume_above_measured_percent": -1.5, "vCPU_hours": 21, "longest_run": "HSEsol single point (4 atoms, 432 k-points, spin-polarised): 50 min on 16 vCPUs (Intel Xeon)"}, {"method": "PBE0", "program": "dft", "qualified_as": {"magnetic order": "undecided"}, "values": {"magnetic order": "ferromagnetic", "net spin moment": 6.0, "spin moment of Sm": 5.93}, "volume_above_measured_percent": 3.0, "vCPU_hours": 27, "longest_run": "PBE0 single point (4 atoms, 432 k-points, spin-polarised): 49 min on 16 vCPUs (Intel Xeon)"}, {"method": "r²SCAN0", "program": "dft", "qualified_as": {"magnetic order": "undecided"}, "values": {"magnetic order": "ferromagnetic", "net spin moment": 6.0, "spin moment of Sm": 5.95}, "volume_above_measured_percent": 3.4, "vCPU_hours": 48, "longest_run": "r²SCAN0 single point (4 atoms, 432 k-points, spin-polarised): 2.3 h on 16 vCPUs (Intel Xeon)", "notes_on_the_results": {"notes": ["Its ground state's energy between orders doesn't measure the spins' coupling, since the opposed order's relaxation ended above its start."]}}, {"method": "r²SCANh", "program": "dft", "qualified_as": {"magnetic order": "undecided"}, "values": {"magnetic order": "ferromagnetic", "net spin moment": 6.0, "spin moment of Sm": 5.91}, "volume_above_measured_percent": 1.1, "vCPU_hours": 30, "longest_run": "r²SCANh single point (4 atoms, 432 k-points, spin-polarised): 82 min on 16 vCPUs (Intel Xeon)"}]}}